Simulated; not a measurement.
{"material": "amorphous Ca₀.₉Si₀.₁O₁.₁ on 4H-SiC", "family": "amorphous insulators on GaN and silicon carbide", "design": {"channel": "4H-SiC", "host": "Ca", "guest": "Si", "share": 0.1, "nitrogen": 0}, "what": "one periodic stack of amorphous Ca₀.₉Si₀.₁O₁.₁ and 4H-SiC(0001), with two interfaces", "formula": "Ca45C120H24O67Si125", "method": "Quenched from the melt with the learned potential PET-MAD, and partly relaxed in r²SCAN with the channel's inner planes held. The barriers use this stack's line-up, HSE06 edges for the channel, and dielectric-dependent PBE0 edges for the vibrating glass. The channel is two mirrored halves, whose backs are capped with hydrogen and face each other across a gap.", "check_against_measurements": {"summary": "Barriers for holes were compared with 18 photoemission values from three groups, mostly of simple oxides on GaN. A change of insulator within one group's values was 0.63 eV off, against 1.03 eV for predicting no change, but among the metal oxides alone it was hardly better than predicting no change. Barriers for electrons failed the same check (1.6 eV off, no better than no change), and oxynitrides, the interface's own dipole and the other properties are unchecked.", "properties": {"barrier for holes": {"bar": "missed, with an error in a change of 0.63 eV, where 0.5 was allowed and predicting no change gives 1.03", "least_change_taken_as_resolved": "0.65 eV"}}, "failed": {"barrier for electrons": "an error in a change of 1.63 eV, against a bar of 0.50 and 1.60 for predicting no change"}}, "known_limit": "Against 12 measured cases on GaN and SiC, ten of this method's conduction edges were within about 0.8 eV, as often high as low. MgO's was about 3 eV too low, and that of an oxide of Al and Ti 1.5 eV too high. So a change in the barrier for electrons between insulators was no better than predicting none.", "caveats": ["By our own rule, a cell is partly crystallised if its cations' strongest Bragg peak is over half a perfect crystal's. Glassy ones have 0.15 to 0.4 of it, and some lie between.", "The hybrid's gaps of these glasses can miss those of real films by about 2 eV either way. Silica's is 9.9 eV against a measured 8.9 (Afanas'ev and Stesmans, 2000), and MgO's barriers on GaN are 2.3 eV for holes and 0.1 for electrons, against a measured 1.2 and 2.8 (Supardan and colleagues, 2019)."], "quench_ps": 14.1, "partly_crystallised": false, "strongest_bragg_peak_of_the_cations": 0.254, "barriers_ev": {"electrons": -0.062, "holes": 2.195}, "r2scan_gap_at_one_k_point_ev": 1.569, "largest_force_left_ev_angstrom": 0.081, "structure_from_learned_potential": {"lattice_angstrom": [[9.228, 5.328, 0.0], [-9.228, 5.328, 0.0], [0.0, 0.0, 52.151]], "sites_fractional": [["Si", 0.998, 0.4959, 0.5264], ["Si", 0.167, 0.8348, 0.5178], ["Si", 0.0039, 0.0058, 0.5261], ["Si", 0.1681, 0.3338, 0.527], ["Si", 0.3346, 0.6683, 0.5266], ["Si", 0.3326, 0.1665, 0.5253], ["Si", 0.4983, 0.5016, 0.5243], ["Si", 0.6671, 0.8346, 0.527], ["Si", 0.5011, 0.0001, 0.5269], ["Si", 0.6638, 0.3395, 0.527], ["Si", 0.841, 0.6676, 0.5254], ["Si", 0.8376, 0.1701, 0.5269], ["C", 0.1658, 0.6658, 0.5138], ["C", 0.3358, 0.0006, 0.513], ["C", 0.1686, 0.1689, 0.5132], ["C", 0.333, 0.5024, 0.5136], ["C", 0.5011, 0.8344, 0.514], ["C", 0.4993, 0.3346, 0.5133], ["C", 0.6704, 0.6684, 0.5143], ["C", 0.8336, 0.0005, 0.5141], ["C", 0.6665, 0.1709, 0.5154], ["C", 0.8327, 0.4982, 0.5136], ["C", 0.0012, 0.837, 0.5125], ["C", 0.0027, 0.3344, 0.5135], ["Si", 0.1665, 0.6655, 0.4768], ["Si", 0.3346, 0.0008, 0.4764], ["Si", 0.1666, 0.1677, 0.4774], ["Si", 0.333, 0.5002, 0.4775], ["Si", 0.5008, 0.8336, 0.4777], ["Si", 0.5001, 0.3338, 0.4772], ["Si", 0.6672, 0.6672, 0.4776], ["Si", 0.8332, 0.0004, 0.4778], ["Si", 0.6671, 0.1679, 0.4782], ["Si", 0.8322, 0.4983, 0.4775], ["Si", 0.9994, 0.8342, 0.4763], ["Si", 0.0002, 0.3329, 0.4777], ["C", 0.1667, 0.5, 0.4652], ["C", 0.3333, 0.8333, 0.4652], ["C", 0.1667, 1.0, 0.4652], ["C", 0.3333, 0.3333, 0.4652], ["C", 0.5, 0.6667, 0.4652], ["C", 0.5, 0.1667, 0.4652], ["C", 0.6667, 0.5, 0.4652], ["C", 0.8333, 0.8333, 0.4652], ["C", 0.6667, 1.0, 0.4652], ["C", 0.8333, 0.3333, 0.4652], ["C", 0.0, 0.6667, 0.4652], ["C", 0.0, 0.1667, 0.4652], ["Si", 0.1667, 0.5, 0.4289], ["Si", 0.3333, 0.8333, 0.4289], ["Si", 0.1667, 1.0, 0.4289], ["Si", 0.3333, 0.3333, 0.4289], ["Si", 0.5, 0.6667, 0.4289], ["Si", 0.5, 0.1667, 0.4289], ["Si", 0.6667, 0.5, 0.4289], ["Si", 0.8333, 0.8333, 0.4289], ["Si", 0.6667, 1.0, 0.4289], ["Si", 0.8333, 0.3333, 0.4289], ["Si", 0.0, 0.6667, 0.4289], ["Si", 0.0, 0.1667, 0.4289], ["C", 0.1667, 0.6667, 0.4168], ["C", 0.3333, 0.0, 0.4168], ["C", 0.1667, 0.1667, 0.4168], ["C", 0.3333, 0.5, 0.4168], ["C", 0.5, 0.8333, 0.4168], ["C", 0.5, 0.3333, 0.4168], ["C", 0.6667, 0.6667, 0.4168], ["C", 0.8333, 0.0, 0.4168], ["C", 0.6667, 0.1667, 0.4168], ["C", 0.8333, 0.5, 0.4168], ["C", 0.0, 0.8333, 0.4168], ["C", 0.0, 0.3333, 0.4168], ["Si", 0.1667, 0.6667, 0.3806], ["Si", 0.3333, 0.0, 0.3806], ["Si", 0.1667, 0.1667, 0.3806], ["Si", 0.3333, 0.5, 0.3806], ["Si", 0.5, 0.8333, 0.3806], ["Si", 0.5, 0.3333, 0.3806], ["Si", 0.6667, 0.6667, 0.3806], ["Si", 0.8333, 0.0, 0.3806], ["Si", 0.6667, 0.1667, 0.3806], ["Si", 0.8333, 0.5, 0.3806], ["Si", 0.0, 0.8333, 0.3806], ["Si", 0.0, 0.3333, 0.3806], ["C", 1.0, 0.5, 0.3687], ["C", 0.1667, 0.8333, 0.3687], ["C", 0.0, 0.0, 0.3687], ["C", 0.1667, 0.3333, 0.3687], ["C", 0.3333, 0.6667, 0.3687], ["C", 0.3333, 0.1667, 0.3687], ["C", 0.5, 0.5, 0.3687], ["C", 0.6667, 0.8333, 0.3687], ["C", 0.5, 1.0, 0.3687], ["C", 0.6667, 0.3333, 0.3687], ["C", 0.8333, 0.6667, 0.3687], ["C", 0.8333, 0.1667, 0.3687], ["Si", 1.0, 0.5, 0.3324], ["Si", 0.1667, 0.8333, 0.3324], ["Si", 0.0, 0.0, 0.3324], ["Si", 0.1667, 0.3333, 0.3324], ["Si", 0.3333, 0.6667, 0.3324], ["Si", 0.3333, 0.1667, 0.3324], ["Si", 0.5, 0.5, 0.3324], ["Si", 0.6667, 0.8333, 0.3324], ["Si", 0.5, 1.0, 0.3324], ["Si", 0.6667, 0.3333, 0.3324], ["Si", 0.8333, 0.6667, 0.3324], ["Si", 0.8333, 0.1667, 0.3324], ["C", 0.1667, 0.6667, 0.3203], ["C", 0.3333, 0.0, 0.3203], ["C", 0.1667, 0.1667, 0.3203], ["C", 0.3333, 0.5, 0.3203], ["C", 0.5, 0.8333, 0.3203], ["C", 0.5, 0.3333, 0.3203], ["C", 0.6667, 0.6667, 0.3203], ["C", 0.8333, 0.0, 0.3203], ["C", 0.6667, 0.1667, 0.3203], ["C", 0.8333, 0.5, 0.3203], ["C", 0.0, 0.8333, 0.3203], ["C", 0.0, 0.3333, 0.3203], ["H", 0.1667, 0.6667, 0.2997], ["H", 0.3333, 0.0, 0.2997], ["H", 0.1667, 0.1667, 0.2997], ["H", 0.3333, 0.5, 0.2997], ["H", 0.5, 0.8333, 0.2997], ["H", 0.5, 0.3333, 0.2997], ["H", 0.6667, 0.6667, 0.2997], ["H", 0.8333, 0.0, 0.2997], ["H", 0.6667, 0.1667, 0.2997], ["H", 0.8333, 0.5, 0.2997], ["H", 0.0, 0.8333, 0.2997], ["H", 0.0, 0.3333, 0.2997], ["Si", 0.004, 0.4983, 0.9992], ["Si", 0.1667, 0.8328, 0.0074], ["Si", 0.0055, 0.011, 0.9985], ["Si", 0.1658, 0.3351, 0.9983], ["Si", 0.3409, 0.6734, 0.9991], ["Si", 0.3348, 0.1629, 0.9989], ["Si", 0.4901, 0.493, 0.999], ["Si", 0.673, 0.8302, 0.9992], ["Si", 0.5018, 0.9985, 0.9994], ["Si", 0.6688, 0.34, 0.9989], ["Si", 0.8356, 0.6641, 0.9987], ["Si", 0.8266, 0.1666, 0.9991], ["C", 0.1696, 0.6671, 0.0122], ["C", 0.3351, 0.9984, 0.0126], ["C", 0.1717, 0.1707, 0.0114], ["C", 0.3301, 0.5021, 0.0118], ["C", 0.5069, 0.8358, 0.0119], ["C", 0.4988, 0.3311, 0.0116], ["C", 0.6661, 0.6604, 0.0112], ["C", 0.8354, 0.0019, 0.0114], ["C", 0.6631, 0.1689, 0.0118], ["C", 0.8382, 0.5017, 0.0117], ["C", 1.0, 0.837, 0.0111], ["C", 0.9983, 0.3307, 0.0116], ["Si", 0.1673, 0.6657, 0.0489], ["Si", 0.3347, 0.0008, 0.049], ["Si", 0.1677, 0.1683, 0.0477], ["Si", 0.3328, 0.5002, 0.0478], ["Si", 0.502, 0.8338, 0.0479], ["Si", 0.4997, 0.3332, 0.0478], ["Si", 0.666, 0.6648, 0.0476], ["Si", 0.8338, 0.0009, 0.0477], ["Si", 0.6662, 0.1672, 0.0479], ["Si", 0.8335, 0.4996, 0.0479], ["Si", 0.9988, 0.8341, 0.0485], ["Si", 0.9994, 0.3323, 0.0478], ["C", 0.1667, 0.5, 0.0602], ["C", 0.3333, 0.8333, 0.0602], ["C", 0.1667, 1.0, 0.0602], ["C", 0.3333, 0.3333, 0.0602], ["C", 0.5, 0.6667, 0.0602], ["C", 0.5, 0.1667, 0.0602], ["C", 0.6667, 0.5, 0.0602], ["C", 0.8333, 0.8333, 0.0602], ["C", 0.6667, 1.0, 0.0602], ["C", 0.8333, 0.3333, 0.0602], ["C", 0.0, 0.6667, 0.0602], ["C", 0.0, 0.1667, 0.0602], ["Si", 0.1667, 0.5, 0.0966], ["Si", 0.3333, 0.8333, 0.0966], ["Si", 0.1667, 1.0, 0.0966], ["Si", 0.3333, 0.3333, 0.0966], ["Si", 0.5, 0.6667, 0.0966], ["Si", 0.5, 0.1667, 0.0966], ["Si", 0.6667, 0.5, 0.0966], ["Si", 0.8333, 0.8333, 0.0966], ["Si", 0.6667, 1.0, 0.0966], ["Si", 0.8333, 0.3333, 0.0966], ["Si", 0.0, 0.6667, 0.0966], ["Si", 0.0, 0.1667, 0.0966], ["C", 0.1667, 0.6667, 0.1087], ["C", 0.3333, 0.0, 0.1087], ["C", 0.1667, 0.1667, 0.1087], ["C", 0.3333, 0.5, 0.1087], ["C", 0.5, 0.8333, 0.1087], ["C", 0.5, 0.3333, 0.1087], ["C", 0.6667, 0.6667, 0.1087], ["C", 0.8333, 0.0, 0.1087], ["C", 0.6667, 0.1667, 0.1087], ["C", 0.8333, 0.5, 0.1087], ["C", 0.0, 0.8333, 0.1087], ["C", 0.0, 0.3333, 0.1087], ["Si", 0.1667, 0.6667, 0.1449], ["Si", 0.3333, 0.0, 0.1449], ["Si", 0.1667, 0.1667, 0.1449], ["Si", 0.3333, 0.5, 0.1449], ["Si", 0.5, 0.8333, 0.1449], ["Si", 0.5, 0.3333, 0.1449], ["Si", 0.6667, 0.6667, 0.1449], ["Si", 0.8333, 0.0, 0.1449], ["Si", 0.6667, 0.1667, 0.1449], ["Si", 0.8333, 0.5, 0.1449], ["Si", 0.0, 0.8333, 0.1449], ["Si", 0.0, 0.3333, 0.1449], ["C", 1.0, 0.5, 0.1568], ["C", 0.1667, 0.8333, 0.1568], ["C", 0.0, 0.0, 0.1568], ["C", 0.1667, 0.3333, 0.1568], ["C", 0.3333, 0.6667, 0.1568], ["C", 0.3333, 0.1667, 0.1568], ["C", 0.5, 0.5, 0.1568], ["C", 0.6667, 0.8333, 0.1568], ["C", 0.5, 1.0, 0.1568], ["C", 0.6667, 0.3333, 0.1568], ["C", 0.8333, 0.6667, 0.1568], ["C", 0.8333, 0.1667, 0.1568], ["Si", 1.0, 0.5, 0.1931], ["Si", 0.1667, 0.8333, 0.1931], ["Si", 0.0, 0.0, 0.1931], ["Si", 0.1667, 0.3333, 0.1931], ["Si", 0.3333, 0.6667, 0.1931], ["Si", 0.3333, 0.1667, 0.1931], ["Si", 0.5, 0.5, 0.1931], ["Si", 0.6667, 0.8333, 0.1931], ["Si", 0.5, 1.0, 0.1931], ["Si", 0.6667, 0.3333, 0.1931], ["Si", 0.8333, 0.6667, 0.1931], ["Si", 0.8333, 0.1667, 0.1931], ["C", 0.1667, 0.6667, 0.2052], ["C", 0.3333, 0.0, 0.2052], ["C", 0.1667, 0.1667, 0.2052], ["C", 0.3333, 0.5, 0.2052], ["C", 0.5, 0.8333, 0.2052], ["C", 0.5, 0.3333, 0.2052], ["C", 0.6667, 0.6667, 0.2052], ["C", 0.8333, 0.0, 0.2052], ["C", 0.6667, 0.1667, 0.2052], ["C", 0.8333, 0.5, 0.2052], ["C", 0.0, 0.8333, 0.2052], ["C", 0.0, 0.3333, 0.2052], ["H", 0.1667, 0.6667, 0.2257], ["H", 0.3333, 0.0, 0.2257], ["H", 0.1667, 0.1667, 0.2257], ["H", 0.3333, 0.5, 0.2257], ["H", 0.5, 0.8333, 0.2257], ["H", 0.5, 0.3333, 0.2257], ["H", 0.6667, 0.6667, 0.2257], ["H", 0.8333, 0.0, 0.2257], ["H", 0.6667, 0.1667, 0.2257], ["H", 0.8333, 0.5, 0.2257], ["H", 0.0, 0.8333, 0.2257], ["H", 0.0, 0.3333, 0.2257], ["O", 0.9998, 0.4957, 0.5571], ["Ca", 0.8444, 0.8263, 0.5795], ["O", 0.3499, 0.6938, 0.9685], ["O", 0.1766, 0.0113, 0.9095], ["O", 0.1422, 0.2606, 0.6223], ["O", 0.7793, 0.1681, 0.7234], ["Si", 0.7028, 0.2099, 0.7475], ["O", 0.6504, 0.3665, 0.5601], ["O", 0.4777, 0.5292, 0.6451], ["O", 0.4601, 0.6536, 0.9135], ["O", 0.0208, 0.9582, 0.6721], ["O", 0.9037, 0.861, 0.8659], ["O", 0.8913, 0.9485, 0.7147], ["Ca", 0.3626, 0.7548, 0.8894], ["Ca", 0.7787, 0.5495, 0.7222], ["Ca", 0.7067, 0.0766, 0.8834], ["O", 0.4949, 0.1738, 0.6498], ["O", 0.4928, 0.9975, 0.5578], ["Ca", 0.5621, 0.1529, 0.6936], ["O", 0.6743, 0.5804, 0.5937], ["O", 0.1434, 0.31, 0.9106], ["Ca", 0.5467, 0.8486, 0.9423], ["O", 0.7624, 0.3839, 0.7496], ["O", 0.3408, 0.1568, 0.5556], ["Ca", 0.1878, 0.163, 0.5839], ["Ca", 0.5084, 0.319, 0.7577], ["Ca", 0.4601, 0.1249, 0.5884], ["Ca", 0.0674, 0.0993, 0.879], ["Ca", 0.6811, 0.021, 0.5849], ["O", 0.7884, 0.975, 0.917], ["O", 0.7263, 0.3997, 0.6882], ["Ca", 0.6983, 0.4489, 0.8835], ["Ca", 0.8729, 0.8538, 0.9429], ["O", 0.49, 0.0024, 0.9113], ["Ca", 0.2099, 0.745, 0.6937], ["O", 0.7493, 0.7318, 0.6818], ["O", 0.2988, 0.3227, 0.683], ["Ca", 0.416, 0.9337, 0.6433], ["O", 0.5352, 0.4829, 0.7271], ["Ca", 0.87, 0.5276, 0.5862], ["O", 0.5322, 0.1409, 0.739], ["Ca", 0.6889, 0.9506, 0.6938], ["O", 0.1598, 0.3327, 0.9669], ["Ca", 0.0355, 0.7935, 0.8918], ["O", 0.0149, 0.0266, 0.9675], ["O", 0.5928, 0.5519, 0.8605], ["Ca", 0.9408, 0.5622, 0.9375], ["Ca", 0.7425, 0.3063, 0.645], ["O", 0.3322, 0.1341, 0.9683], ["Ca", 0.2376, 0.4612, 0.6577], ["O", 0.1701, 0.7486, 0.65], ["Ca", 0.2945, 0.2654, 0.9416], ["Ca", 0.0221, 0.3467, 0.5865], ["O", 0.0309, 0.5082, 0.9689], ["Ca", 0.0614, 0.8884, 0.6341], ["O", 0.6614, 0.829, 0.5586], ["O", 0.3288, 0.6695, 0.5575], ["O", 0.0973, 0.585, 0.6069], ["O", 0.4539, 0.9058, 0.6857], ["Ca", 0.2179, 0.5365, 0.9403], ["Si", 0.9106, 0.8416, 0.6936], ["O", 0.7832, 0.1467, 0.6694], ["O", 0.9885, 0.7575, 0.7063], ["Ca", 0.9234, 0.359, 0.6939], ["Ca", 0.2838, 0.9316, 0.9406], ["O", 0.2411, 0.982, 0.6054], ["Ca", 0.6692, 0.2199, 0.8115], ["O", 0.8505, 0.6688, 0.9675], ["O", 0.6769, 0.3632, 0.9677], ["O", 0.1716, 0.3284, 0.5578], ["Si", 0.564, 0.4386, 0.5771], ["Ca", 0.7116, 0.7721, 0.8413], ["O", 0.7441, 0.1512, 0.7735], ["Ca", 0.4748, 0.3364, 0.8368], ["O", 0.4587, 0.4681, 0.9685], ["Ca", 0.6317, 0.1803, 0.9437], ["O", 0.8571, 0.9002, 0.6194], ["O", 0.4926, 0.4985, 0.5562], ["O", 0.0047, 0.4557, 0.6523], ["O", 0.5093, 0.3458, 0.9127], ["Ca", 0.4033, 0.1395, 0.8885], ["Ca", 0.549, 0.4754, 0.6838], ["Ca", 0.2624, 0.7929, 0.585], ["O", 0.9308, 0.3745, 0.912], ["O", 0.596, 0.8585, 0.8643], ["Ca", 0.1483, 0.1234, 0.7034], ["O", 0.9515, 0.232, 0.8724], ["Ca", 0.6334, 0.5209, 0.9435], ["O", 0.8736, 0.6755, 0.5555], ["Ca", 0.474, 0.6643, 0.587], ["Si", 0.047, 0.3648, 0.8919], ["O", 0.4494, 0.3236, 0.5968], ["Ca", 0.9168, 0.1064, 0.7481], ["Ca", 0.713, 0.6744, 0.6369], ["O", 0.295, 0.236, 0.8642], ["O", 0.6106, 0.2453, 0.857], ["O", 0.536, 0.2992, 0.7988], ["Ca", 0.3612, 0.28, 0.6382], ["O", 0.49, 0.9928, 0.9682], ["O", 0.8182, 0.6503, 0.9122], ["Ca", 0.2998, 0.4461, 0.7218], ["O", 0.903, 0.6198, 0.6303], ["O", 0.1429, 0.2356, 0.7381], ["Ca", 0.6903, 0.7643, 0.8937], ["O", 0.8442, 0.1739, 0.5575], ["Ca", 0.9127, 0.1205, 0.6371], ["Ca", 0.9586, 0.1793, 0.9411], ["O", 0.801, 0.2231, 0.6098], ["O", 0.4692, 0.8551, 0.6063], ["O", 0.6871, 0.8197, 0.9684], ["O", 0.1751, 0.525, 0.6984], ["O", 0.1781, 0.515, 0.8803], ["O", 0.8025, 0.1652, 0.9683], ["Ca", 0.3713, 0.4483, 0.886], ["O", 0.1631, 0.7192, 0.919], ["Si", 0.0455, 0.5998, 0.6359], ["O", 0.0123, 0.0019, 0.5568]]}, "structure_after_r2scan": {"lattice_angstrom": [[9.228, 5.328, 0.0], [-9.228, 5.328, 0.0], [0.0, 0.0, 52.151]], "sites_fractional": [["Si", 0.9975, 0.4957, 0.5264], ["Si", 0.1658, 0.834, 0.5178], ["Si", 0.0025, 0.0042, 0.5261], ["Si", 0.1672, 0.3328, 0.527], ["Si", 0.3339, 0.6673, 0.5265], ["Si", 0.3315, 0.1652, 0.5252], ["Si", 0.4971, 0.4998, 0.5244], ["Si", 0.6657, 0.833, 0.5268], ["Si", 0.4998, 0.9987, 0.5267], ["Si", 0.6629, 0.3381, 0.5267], ["Si", 0.8399, 0.6665, 0.5254], ["Si", 0.8363, 0.169, 0.5269], ["C", 0.1652, 0.6653, 0.5138], ["C", 0.3349, 0.9998, 0.5129], ["C", 0.1674, 0.1677, 0.5133], ["C", 0.3323, 0.5012, 0.5137], ["C", 0.5003, 0.8335, 0.514], ["C", 0.4984, 0.3337, 0.5134], ["C", 0.6689, 0.6669, 0.5145], ["C", 0.8325, 0.9996, 0.5143], ["C", 0.6658, 0.17, 0.5154], ["C", 0.8321, 0.4976, 0.5137], ["C", 1.0, 0.836, 0.5125], ["C", 0.0016, 0.3335, 0.5137], ["Si", 0.1665, 0.6656, 0.4767], ["Si", 0.3342, 0.0004, 0.4764], ["Si", 0.1664, 0.1674, 0.4775], ["Si", 0.333, 0.5, 0.4775], ["Si", 0.5007, 0.8334, 0.4777], ["Si", 0.4999, 0.3336, 0.4772], ["Si", 0.6671, 0.6668, 0.4777], ["Si", 0.8331, 0.0003, 0.4779], ["Si", 0.667, 0.1677, 0.4782], ["Si", 0.8321, 0.4982, 0.4775], ["Si", 0.9993, 0.8341, 0.4763], ["Si", 1.0, 0.3327, 0.4778], ["C", 0.1667, 0.5, 0.4652], ["C", 0.3333, 0.8333, 0.4652], ["C", 0.1667, 1.0, 0.4652], ["C", 0.3333, 0.3333, 0.4652], ["C", 0.5, 0.6667, 0.4652], ["C", 0.5, 0.1667, 0.4652], ["C", 0.6667, 0.5, 0.4652], ["C", 0.8333, 0.8333, 0.4652], ["C", 0.6667, 1.0, 0.4652], ["C", 0.8333, 0.3333, 0.4652], ["C", 0.0, 0.6667, 0.4652], ["C", 0.0, 0.1667, 0.4652], ["Si", 0.1667, 0.5, 0.4289], ["Si", 0.3333, 0.8333, 0.4289], ["Si", 0.1667, 1.0, 0.4289], ["Si", 0.3333, 0.3333, 0.4289], ["Si", 0.5, 0.6667, 0.4289], ["Si", 0.5, 0.1667, 0.4289], ["Si", 0.6667, 0.5, 0.4289], ["Si", 0.8333, 0.8333, 0.4289], ["Si", 0.6667, 1.0, 0.4289], ["Si", 0.8333, 0.3333, 0.4289], ["Si", 0.0, 0.6667, 0.4289], ["Si", 0.0, 0.1667, 0.4289], ["C", 0.1667, 0.6667, 0.4168], ["C", 0.3333, 0.0, 0.4168], ["C", 0.1667, 0.1667, 0.4168], ["C", 0.3333, 0.5, 0.4168], ["C", 0.5, 0.8333, 0.4168], ["C", 0.5, 0.3333, 0.4168], ["C", 0.6667, 0.6667, 0.4168], ["C", 0.8333, 0.0, 0.4168], ["C", 0.6667, 0.1667, 0.4168], ["C", 0.8333, 0.5, 0.4168], ["C", 0.0, 0.8333, 0.4168], ["C", 0.0, 0.3333, 0.4168], ["Si", 0.1667, 0.6667, 0.3806], ["Si", 0.3333, 0.0, 0.3806], ["Si", 0.1667, 0.1667, 0.3806], ["Si", 0.3333, 0.5, 0.3806], ["Si", 0.5, 0.8333, 0.3806], ["Si", 0.5, 0.3333, 0.3806], ["Si", 0.6667, 0.6667, 0.3806], ["Si", 0.8333, 0.0, 0.3806], ["Si", 0.6667, 0.1667, 0.3806], ["Si", 0.8333, 0.5, 0.3806], ["Si", 0.0, 0.8333, 0.3806], ["Si", 0.0, 0.3333, 0.3806], ["C", 1.0, 0.5, 0.3687], ["C", 0.1667, 0.8333, 0.3687], ["C", 0.0, 0.0, 0.3687], ["C", 0.1667, 0.3333, 0.3687], ["C", 0.3333, 0.6667, 0.3687], ["C", 0.3333, 0.1667, 0.3687], ["C", 0.5, 0.5, 0.3687], ["C", 0.6667, 0.8333, 0.3687], ["C", 0.5, 1.0, 0.3687], ["C", 0.6667, 0.3333, 0.3687], ["C", 0.8333, 0.6667, 0.3687], ["C", 0.8333, 0.1667, 0.3687], ["Si", 1.0, 0.5, 0.3324], ["Si", 0.1667, 0.8333, 0.3324], ["Si", 0.0, 0.0, 0.3324], ["Si", 0.1667, 0.3333, 0.3324], ["Si", 0.3333, 0.6667, 0.3324], ["Si", 0.3333, 0.1667, 0.3324], ["Si", 0.5, 0.5, 0.3324], ["Si", 0.6667, 0.8333, 0.3324], ["Si", 0.5, 1.0, 0.3324], ["Si", 0.6667, 0.3333, 0.3324], ["Si", 0.8333, 0.6667, 0.3324], ["Si", 0.8333, 0.1667, 0.3324], ["C", 0.1667, 0.6667, 0.3203], ["C", 0.3333, 0.0, 0.3203], ["C", 0.1667, 0.1667, 0.3203], ["C", 0.3333, 0.5, 0.3203], ["C", 0.5, 0.8333, 0.3203], ["C", 0.5, 0.3333, 0.3203], ["C", 0.6667, 0.6667, 0.3203], ["C", 0.8333, 0.0, 0.3203], ["C", 0.6667, 0.1667, 0.3203], ["C", 0.8333, 0.5, 0.3203], ["C", 0.0, 0.8333, 0.3203], ["C", 0.0, 0.3333, 0.3203], ["H", 0.1667, 0.6667, 0.2997], ["H", 0.3333, 0.0, 0.2997], ["H", 0.1667, 0.1667, 0.2997], ["H", 0.3333, 0.5, 0.2997], ["H", 0.5, 0.8333, 0.2997], ["H", 0.5, 0.3333, 0.2997], ["H", 0.6667, 0.6667, 0.2997], ["H", 0.8333, 0.0, 0.2997], ["H", 0.6667, 0.1667, 0.2997], ["H", 0.8333, 0.5, 0.2997], ["H", 0.0, 0.8333, 0.2997], ["H", 0.0, 0.3333, 0.2997], ["Si", 0.0026, 0.4977, 0.9994], ["Si", 0.1654, 0.8317, 0.0076], ["Si", 0.004, 0.0085, 0.9989], ["Si", 0.165, 0.3339, 0.9987], ["Si", 0.3388, 0.6723, 0.9995], ["Si", 0.3334, 0.1624, 0.9991], ["Si", 0.4897, 0.493, 0.9993], ["Si", 0.6709, 0.8294, 0.9996], ["Si", 0.5009, 0.9982, 0.9994], ["Si", 0.6675, 0.3379, 0.999], ["Si", 0.834, 0.6628, 0.9991], ["Si", 0.8274, 0.1658, 0.9996], ["C", 0.168, 0.6661, 0.0124], ["C", 0.3341, 0.9978, 0.0124], ["C", 0.1703, 0.1694, 0.0115], ["C", 0.3295, 0.5013, 0.0118], ["C", 0.5052, 0.8351, 0.0119], ["C", 0.4981, 0.3307, 0.0116], ["C", 0.665, 0.66, 0.0113], ["C", 0.8343, 0.0007, 0.0116], ["C", 0.663, 0.168, 0.0117], ["C", 0.8367, 0.5001, 0.0117], ["C", 0.9987, 0.8354, 0.0112], ["C", 0.9981, 0.3305, 0.0117], ["Si", 0.167, 0.6657, 0.049], ["Si", 0.3344, 0.0004, 0.049], ["Si", 0.1674, 0.1681, 0.0477], ["Si", 0.3327, 0.5001, 0.0478], ["Si", 0.5018, 0.8338, 0.048], ["Si", 0.4995, 0.333, 0.0477], ["Si", 0.6657, 0.6644, 0.0477], ["Si", 0.8336, 0.0008, 0.0478], ["Si", 0.6661, 0.1669, 0.0478], ["Si", 0.8331, 0.4992, 0.0478], ["Si", 0.9988, 0.8337, 0.0487], ["Si", 0.9992, 0.3323, 0.0478], ["C", 0.1667, 0.5, 0.0602], ["C", 0.3333, 0.8333, 0.0602], ["C", 0.1667, 1.0, 0.0602], ["C", 0.3333, 0.3333, 0.0602], ["C", 0.5, 0.6667, 0.0602], ["C", 0.5, 0.1667, 0.0602], ["C", 0.6667, 0.5, 0.0602], ["C", 0.8333, 0.8333, 0.0602], ["C", 0.6667, 1.0, 0.0602], ["C", 0.8333, 0.3333, 0.0602], ["C", 0.0, 0.6667, 0.0602], ["C", 0.0, 0.1667, 0.0602], ["Si", 0.1667, 0.5, 0.0966], ["Si", 0.3333, 0.8333, 0.0966], ["Si", 0.1667, 1.0, 0.0966], ["Si", 0.3333, 0.3333, 0.0966], ["Si", 0.5, 0.6667, 0.0966], ["Si", 0.5, 0.1667, 0.0966], ["Si", 0.6667, 0.5, 0.0966], ["Si", 0.8333, 0.8333, 0.0966], ["Si", 0.6667, 1.0, 0.0966], ["Si", 0.8333, 0.3333, 0.0966], ["Si", 0.0, 0.6667, 0.0966], ["Si", 0.0, 0.1667, 0.0966], ["C", 0.1667, 0.6667, 0.1087], ["C", 0.3333, 0.0, 0.1087], ["C", 0.1667, 0.1667, 0.1087], ["C", 0.3333, 0.5, 0.1087], ["C", 0.5, 0.8333, 0.1087], ["C", 0.5, 0.3333, 0.1087], ["C", 0.6667, 0.6667, 0.1087], ["C", 0.8333, 0.0, 0.1087], ["C", 0.6667, 0.1667, 0.1087], ["C", 0.8333, 0.5, 0.1087], ["C", 0.0, 0.8333, 0.1087], ["C", 0.0, 0.3333, 0.1087], ["Si", 0.1667, 0.6667, 0.1449], ["Si", 0.3333, 0.0, 0.1449], ["Si", 0.1667, 0.1667, 0.1449], ["Si", 0.3333, 0.5, 0.1449], ["Si", 0.5, 0.8333, 0.1449], ["Si", 0.5, 0.3333, 0.1449], ["Si", 0.6667, 0.6667, 0.1449], ["Si", 0.8333, 0.0, 0.1449], ["Si", 0.6667, 0.1667, 0.1449], ["Si", 0.8333, 0.5, 0.1449], ["Si", 0.0, 0.8333, 0.1449], ["Si", 0.0, 0.3333, 0.1449], ["C", 1.0, 0.5, 0.1568], ["C", 0.1667, 0.8333, 0.1568], ["C", 0.0, 0.0, 0.1568], ["C", 0.1667, 0.3333, 0.1568], ["C", 0.3333, 0.6667, 0.1568], ["C", 0.3333, 0.1667, 0.1568], ["C", 0.5, 0.5, 0.1568], ["C", 0.6667, 0.8333, 0.1568], ["C", 0.5, 1.0, 0.1568], ["C", 0.6667, 0.3333, 0.1568], ["C", 0.8333, 0.6667, 0.1568], ["C", 0.8333, 0.1667, 0.1568], ["Si", 1.0, 0.5, 0.1931], ["Si", 0.1667, 0.8333, 0.1931], ["Si", 0.0, 0.0, 0.1931], ["Si", 0.1667, 0.3333, 0.1931], ["Si", 0.3333, 0.6667, 0.1931], ["Si", 0.3333, 0.1667, 0.1931], ["Si", 0.5, 0.5, 0.1931], ["Si", 0.6667, 0.8333, 0.1931], ["Si", 0.5, 1.0, 0.1931], ["Si", 0.6667, 0.3333, 0.1931], ["Si", 0.8333, 0.6667, 0.1931], ["Si", 0.8333, 0.1667, 0.1931], ["C", 0.1667, 0.6667, 0.2052], ["C", 0.3333, 0.0, 0.2052], ["C", 0.1667, 0.1667, 0.2052], ["C", 0.3333, 0.5, 0.2052], ["C", 0.5, 0.8333, 0.2052], ["C", 0.5, 0.3333, 0.2052], ["C", 0.6667, 0.6667, 0.2052], ["C", 0.8333, 0.0, 0.2052], ["C", 0.6667, 0.1667, 0.2052], ["C", 0.8333, 0.5, 0.2052], ["C", 0.0, 0.8333, 0.2052], ["C", 0.0, 0.3333, 0.2052], ["H", 0.1667, 0.6667, 0.2257], ["H", 0.3333, 0.0, 0.2257], ["H", 0.1667, 0.1667, 0.2257], ["H", 0.3333, 0.5, 0.2257], ["H", 0.5, 0.8333, 0.2257], ["H", 0.5, 0.3333, 0.2257], ["H", 0.6667, 0.6667, 0.2257], ["H", 0.8333, 0.0, 0.2257], ["H", 0.6667, 0.1667, 0.2257], ["H", 0.8333, 0.5, 0.2257], ["H", 0.0, 0.8333, 0.2257], ["H", 0.0, 0.3333, 0.2257], ["O", 0.9997, 0.4968, 0.5572], ["Ca", 0.8413, 0.8238, 0.5795], ["O", 0.3452, 0.6921, 0.9688], ["O", 0.1728, 0.0183, 0.9094], ["O", 0.1386, 0.2543, 0.6227], ["O", 0.7704, 0.1598, 0.724], ["Si", 0.6926, 0.1996, 0.7481], ["O", 0.649, 0.364, 0.5602], ["O", 0.472, 0.5185, 0.6459], ["O", 0.4491, 0.6523, 0.9135], ["O", 0.0198, 0.9465, 0.6733], ["O", 0.8965, 0.8624, 0.8661], ["O", 0.8865, 0.9398, 0.7154], ["Ca", 0.3533, 0.755, 0.8897], ["Ca", 0.7712, 0.5393, 0.7225], ["Ca", 0.6999, 0.0747, 0.8839], ["O", 0.4878, 0.1635, 0.6509], ["O", 0.4903, 0.9943, 0.5577], ["Ca", 0.5597, 0.1411, 0.694], ["O", 0.6705, 0.5759, 0.5939], ["O", 0.135, 0.314, 0.9109], ["Ca", 0.5377, 0.8432, 0.9431], ["O", 0.7517, 0.3738, 0.7504], ["O", 0.3387, 0.1548, 0.5556], ["Ca", 0.1849, 0.1607, 0.5832], ["Ca", 0.4998, 0.3108, 0.7579], ["Ca", 0.4525, 0.1173, 0.5879], ["Ca", 0.0609, 0.1024, 0.8787], ["Ca", 0.6756, 0.0163, 0.584], ["O", 0.7788, 0.9724, 0.9176], ["O", 0.719, 0.3886, 0.6888], ["Ca", 0.6915, 0.4521, 0.8832], ["Ca", 0.8628, 0.8481, 0.9439], ["O", 0.4873, 0.0079, 0.911], ["Ca", 0.2021, 0.7346, 0.6939], ["O", 0.744, 0.724, 0.6825], ["O", 0.291, 0.3134, 0.6835], ["Ca", 0.4104, 0.9234, 0.6436], ["O", 0.5271, 0.4754, 0.7275], ["Ca", 0.8674, 0.5261, 0.5858], ["O", 0.5221, 0.1306, 0.7396], ["Ca", 0.6826, 0.9363, 0.6934], ["O", 0.1588, 0.3305, 0.9672], ["Ca", 0.0289, 0.7982, 0.8924], ["O", 0.0115, 0.0198, 0.9678], ["O", 0.5857, 0.5558, 0.8603], ["Ca", 0.9411, 0.5663, 0.9377], ["Ca", 0.7345, 0.2969, 0.645], ["O", 0.3295, 0.1358, 0.9683], ["Ca", 0.2313, 0.4516, 0.6573], ["O", 0.1645, 0.7397, 0.6504], ["Ca", 0.2966, 0.2705, 0.942], ["Ca", 0.0166, 0.3423, 0.5856], ["O", 0.0279, 0.5077, 0.9689], ["Ca", 0.0553, 0.8815, 0.6343], ["O", 0.6593, 0.8262, 0.5586], ["O", 0.327, 0.6675, 0.5574], ["O", 0.0925, 0.5771, 0.6074], ["O", 0.448, 0.8941, 0.6862], ["Ca", 0.2125, 0.5327, 0.9414], ["Si", 0.9057, 0.8317, 0.6945], ["O", 0.775, 0.1364, 0.6698], ["O", 0.9802, 0.7456, 0.7078], ["Ca", 0.9166, 0.3493, 0.6939], ["Ca", 0.2867, 0.9421, 0.9404], ["O", 0.233, 0.9743, 0.6052], ["Ca", 0.6617, 0.2189, 0.812], ["O", 0.8475, 0.6665, 0.9678], ["O", 0.6734, 0.3566, 0.9676], ["O", 0.1702, 0.3277, 0.5579], ["Si", 0.5617, 0.4341, 0.5771], ["Ca", 0.7038, 0.7748, 0.8417], ["O", 0.7328, 0.1407, 0.7742], ["Ca", 0.4669, 0.3414, 0.8363], ["O", 0.4599, 0.4706, 0.9686], ["Ca", 0.6432, 0.1785, 0.9438], ["O", 0.8514, 0.894, 0.6199], ["O", 0.4895, 0.4939, 0.5564], ["O", 0.9954, 0.4468, 0.6526], ["O", 0.502, 0.351, 0.9117], ["Ca", 0.3987, 0.1438, 0.888], ["Ca", 0.5415, 0.4643, 0.6843], ["Ca", 0.2554, 0.7829, 0.5848], ["O", 0.9198, 0.3778, 0.9115], ["O", 0.588, 0.8573, 0.8647], ["Ca", 0.1465, 0.1134, 0.704], ["O", 0.9435, 0.2319, 0.8727], ["Ca", 0.6329, 0.513, 0.9442], ["O", 0.8719, 0.675, 0.5557], ["Ca", 0.472, 0.6602, 0.5859], ["Si", 0.0377, 0.3667, 0.892], ["O", 0.4489, 0.3188, 0.5971], ["Ca", 0.9099, 0.1, 0.7478], ["Ca", 0.7068, 0.6675, 0.6369], ["O", 0.2879, 0.2378, 0.8638], ["O", 0.6023, 0.2502, 0.8562], ["O", 0.53, 0.2988, 0.7989], ["Ca", 0.3562, 0.271, 0.638], ["O", 0.4908, 0.9949, 0.9681], ["O", 0.8121, 0.6515, 0.9125], ["Ca", 0.2909, 0.4369, 0.7216], ["O", 0.8982, 0.6146, 0.6305], ["O", 0.1354, 0.227, 0.7381], ["Ca", 0.6807, 0.7622, 0.8943], ["O", 0.8417, 0.1715, 0.5577], ["Ca", 0.9057, 0.116, 0.6363], ["Ca", 0.9612, 0.1713, 0.942], ["O", 0.7949, 0.2145, 0.6102], ["O", 0.4644, 0.8488, 0.6063], ["O", 0.6816, 0.8191, 0.9688], ["O", 0.1674, 0.515, 0.6986], ["O", 0.1683, 0.5162, 0.8799], ["O", 0.8079, 0.1644, 0.9687], ["Ca", 0.3624, 0.4496, 0.8859], ["O", 0.1608, 0.7267, 0.9192], ["Si", 0.0389, 0.592, 0.6361], ["O", 0.0089, 0.9989, 0.5569]]}, "definitions": "The barrier for holes is the channel's valence edge less the insulator's, and that for electrons is the insulator's conduction edge less the channel's. By our own rule, the glass's valence edge passes over one filled level for every 20 anions, which in oxides usually puts it 0.2 to 0.7 eV under the highest, and with nitrogen can put it further. Its conduction edge passes over up to as many empty levels that are spread over fewer than ten atoms.", "run_times": ["r²SCAN and HSE06 on the channel's crystal (8 atoms): 8 s on 16 vCPUs (Intel Xeon).", "melt, quench and vibrations of the glass with PET-MAD, 6 runs (111 atoms): 1,901 to 1,991 s each on 4 vCPUs (AMD EPYC).", "r²SCAN relaxation of the glass in the DFT code, 6 runs (111 atoms): 88 to 778 s each on 16 vCPUs (AMD EPYC, Intel Xeon).", "levels of the glass in the DFT code, once with HSE06 and twice with dielectric-dependent PBE0, 6 runs (111 atoms): 280 to 540 s each on 16 vCPUs (AMD EPYC, Intel Xeon).", "melt and quench of the insulator on the channel with PET-MAD, 10 runs (285 atoms): 1,334 to 2,200 s each on 16 vCPUs (AMD EPYC).", "r²SCAN relaxation of the stack in the DFT code, 10 runs (381 atoms): 243 to 805 s each on 16 vCPUs (Intel Xeon)."]}